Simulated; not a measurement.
{"formula": "AgIn5S8", "space_group": "C2", "property": "band gap under pressure", "method": {"name": "r²SCAN+rVV10, from cells of slightly less and more volume with the shape and atoms relaxed, at 0 K", "program": "dft", "known_error": "In our tests of r²SCAN on nine mostly stiff crystals without moments, the gap's dE/d ln V was on average 1.0 eV from the measured one and its dE/dP 7 meV per GPa, though a soft crystal's error per GPa can be many times that."}, "notes": ["The remaining notes are on the crystal's structure and ground state.", "r²SCAN+rVV10 puts Cu's and Ag's filled d levels too high, so such a compound's gap is typically 0.6 to 1.1 eV too narrow, and can close."], "caution": "Some of these results are doubtful; see the notes after them.", "values": {"gap_slope_with_pressure_meV_per_GPa": 4.1, "gap_slope_with_log_volume_eV": -0.14, "least_direct_gap_slope_with_log_volume_eV": -0.14, "hydrostatic_bulk_modulus_GPa": 34.8}, "measured": ["Measured on AgIn5S8 (spinel, Fd-3m): pressure slope of the gap 47 meV/GPa (298 K, indirect gap, optical absorption)."], "structure": {"cell": {"a": 7.953, "b": 11.136, "c": 7.97, "beta": 90.45}, "sites": [["Ag", "2a", 0, 0, 0], ["In", "2a", 0, 0.4814, 0], ["In", "2b", 0, 0.0067, 0.5], ["In", "2b", 0, 0.4903, 0.5], ["In", "4c", 0.2383, 0.2426, 0.2394], ["S", "4c", 0.0086, 0.6235, 0.2487], ["S", "4c", 0.0263, 0.134, 0.7463], ["S", "4c", 0.244, 0.8627, 0.4899], ["S", "4c", 0.2481, 0.858, 0.0194]], "relaxed_in": "r²SCAN+rVV10", "starting_structure": "a guess, made by putting other elements into another crystal's structure, and relaxing or resizing it with learned potentials"}, "ground_state": {"method": "r²SCAN+rVV10", "program": "dft", "energy_above_hull_meV_per_atom": 64, "band_gap_eV": 0.96, "magnetic_order": "none"}, "notes_on_the_results": {"notes": ["With 2% less and more volume (steps of 0.02 in ln V), and the shape and atoms relaxed, the pressure changes by +0.73 and −0.66 GPa, which is a bulk modulus of 34.8 GPa. Each 1% of volume changes a by 0.37%, b by 0.27% and c by 0.36%, and the angles too.", "The r²SCAN+rVV10 gap changes by +2 meV when squeezed and by −4 meV when stretched, so dE/d ln V is −0.14 eV and dE/dP is 4.1 meV per GPa.", "The gap stays direct, so the least direct gap has nearly the same slope.", "A slope of under 1 eV in the volume is within the method's error, so even its sign is unsure.", "The remaining notes are on the crystal's structure and ground state.", "The crystal lies 64 meV per atom above another structure of this formula, one from the Materials Project in space group F-43m."]}, "run_times": {"this_property": ["r²SCAN+rVV10 relaxation in a fixed cell, 7 runs (14 atoms, 128 k-points): from 19 s (1 step) to 40 s (6 steps) on 16 vCPUs (AMD EPYC), summing to 3.7 min.", "r²SCAN+rVV10 single point with band energies, 3 runs (14 atoms, 60 k-points, bands at 43 k-points): 11 to 13 s each on 16 vCPUs (AMD EPYC), summing to 36 s.", "Together these used 69 vCPU-minutes."]}}